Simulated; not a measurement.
{"formula": "Pa4VO10", "space_group": "R-3m", "property": "relaxed structure and formation energy", "method": {"name": "r²SCAN", "program": "dft", "known_error": "On compounds of Pa to Cm in our tests, with or without rVV10, it missed over 50 measured formation enthalpies by 0.07 to 0.08 eV per atom and 147 volumes by 2.2% on average. Its competing phases and elements may have used any of our builds. Put on one zero, their energies agreed within 0.13 meV per atom in nine of ten, but about one magnetic run in fifty ended in another state."}, "notes": ["The values with spin–orbit coupling rest on a further run, with no atom moved and the spins started along c. All the others leave it out. With Pa to Cm we haven't tested the coupling's effect on the formation energy against measurement, and it can differ much between functionals and between programs.", "The hull is built from a list of measured and predicted phases of these elements, in the same method. Most of those were relaxed by a learned potential and then loosely by DFT, which in a few left the potential's cell as it was.", "In our tests the cohesive energies of 22 transition metals missed by 0.4 eV per atom on average, and a compound carries its elements' errors in proportion.", "In our tests the cohesive energies of Th to Cm missed by up to 1 eV per atom.", "The states at the Fermi level are averaged over about 0.1 eV.", "A label such as Pa1 counts that element's sites, in the structure's order.", "The formation energy is relative to tetragonal Pa, bcc V and O₂ molecules.", "Our list of phases has no other structure of this formula, so none was compared.", "Few compounds of Pa have been made, so a missing competing phase is likelier than usual.", "Protactinium has no stable isotope, so this crystal is radioactive.", "r²SCAN puts the filled 5f levels of protactinium too high and the empty ones too low, which can close a gap, and then makes its magnetic order unreliable.", "Without a U, r²SCAN can turn an insulating oxide or halide with moments into a metal.", "r²SCAN can give a metal moments that are too large, or that the real one lacks, and can choose the wrong order."], "caution": "Some of these results are doubtful; see the notes after them.", "structure": {"cell": {"a": 3.833, "c": 44.876}, "sites": [["Pa", "6c", 0, 0, 0.2018], ["Pa", "6c", 0, 0, 0.3941], ["V", "3a", 0, 0, 0], ["O", "6c", 0, 0, 0.046], ["O", "6c", 0, 0, 0.1492], ["O", "6c", 0, 0, 0.2545], ["O", "6c", 0, 0, 0.3473], ["O", "6c", 0, 0, 0.4477]], "relaxed_in": "r²SCAN", "before_relaxation": {"source": "a calculated one from the Alexandria database", "space_group": "R-3m", "cell": {"a": 3.852, "c": 46.631}, "sites": [["Pa", "6c", 0, 0, 0.2007], ["Pa", "6c", 0, 0, 0.397], ["V", "3a", 0, 0, 0], ["O", "6c", 0, 0, 0.0539], ["O", "6c", 0, 0, 0.1496], ["O", "6c", 0, 0, 0.2504], ["O", "6c", 0, 0, 0.3525], ["O", "6c", 0, 0, 0.4494]]}}, "values": {"formation_energy_eV_per_atom": -3.593, "energy_above_hull_meV_per_atom": 66, "cohesive_energy_eV_per_atom": 7.5, "band_gap_eV": 0.0, "states_at_fermi_level_per_eV_per_atom": 0.6, "unenhanced_sommerfeld_coefficient_mJ_per_K2_per_mol_of_atoms": 1.41, "density_g_per_cm3": 9.91, "volume_Å3_per_atom": 12.69, "magnetic_order": "ferrimagnetic", "kind_of_order_is_decided_in_this_method": false, "net_moment_μB_per_formula_unit": 0.71, "formation_energy_with_spin_orbit_eV_per_atom": -3.615, "band_gap_with_spin_orbit_eV": 0.0, "states_at_fermi_level_with_spin_orbit_per_eV_per_atom": 0.74, "dimensions_of_bonding": 3, "is_polar": false, "nearest_neighbours_Å": {"V–O": 2.07, "Pa–O": 2.1}, "neighbours": {"Pa1": "8 O at 2.34 to 2.37 Å [PaO₈ cube]", "Pa2": "8 O at 2.10 to 2.41 Å [PaO₈ cube]", "V": "8 O (2 at 2.07 and 6 at 2.30 Å) [VO₈ cube]", "O1": "1 V at 2.07 Å and 3 Pa at 2.31 Å", "O2, O3 and O5": "4 Pa at 2.34 to 2.41 Å", "O4": "1 Pa at 2.10 Å and 3 V at 2.30 Å"}, "shortest_distances_of_other_pairs_Å": {"Pa–V": 3.51, "Pa–Pa": 3.83, "V–V": 3.83}, "lowest_mixture_of_other_formulas": [{"formula": "Pa2VO6", "space_group": "C2/c", "share_of_atoms": 0.6, "formation_energy_eV_per_atom": -3.543, "structure_is_from": "our own calculations"}, {"formula": "PaO2", "space_group": "Fm-3m", "share_of_atoms": 0.4, "formation_energy_eV_per_atom": -3.833, "structure_is_from": "the Materials Project"}], "energy_above_that_mixture_meV_per_atom": 66}, "notes_on_the_results": {"notes": ["DFT reaches this structure both by itself and after a learned potential has taken the relaxation's first steps. No distortion of lower symmetry was looked for, except any that an order of spins or orbitals brings, so the crystal may be unstable against one.", "Through its 8 O, Pa1 shares edges with 12 Pa. Through its 8 O, Pa2 shares edges with 9 Pa and 3 V. Through its 8 O, V shares edges with 6 Pa and 6 V.", "The magnetic order is undecided, since the lowest states are too close to rank with confidence.", "The starting structure's symmetry leaves electrons in a partly filled degenerate level, so strains that split it were tried too, and led to this state.", "A distortion to a lower symmetry strains the crystal by up to 0.2%, which is averaged out in the structure that is given."]}, "run_times": {"relaxation_and_ground_state": ["The learned potential PET-OMat, first guess at the structure, which DFT may not use (15 atoms): 9 s on 4 vCPUs (AMD EPYC).", "r²SCAN single point, 8 runs (15 atoms): from 9 s (169 k-points, light settings) to 28 s (196 k-points, spin-polarised, light settings) on 4 vCPUs, summing to 2.3 min.", "r²SCAN single point, 19 runs (spin-polarised): from 7 s (15 atoms, 192 k-points, light settings) to 2.1 min (60 atoms, 100 k-points, light settings) on 16 vCPUs, summing to 12 min.", "r²SCAN relaxation, 4 runs (15 atoms, spin-polarised): from 22 s (200 k-points, 9 steps) to 43 s (507 k-points, 3 steps) on 16 vCPUs, summing to 2.0 min.", "r²SCAN single point with band energies, 2 runs (30 atoms, 240 k-points, spin-polarised): 2.4 min (bands at 189 k-points) and 2.4 min (bands at 61 k-points) on 16 vCPUs (Intel Xeon).", "r²SCAN single point with density of states (30 atoms, 64 k-points, 512-point k-mesh for the density of states, spin-polarised): 79 s on 16 vCPUs (Intel Xeon).", "r²SCAN+SOC single point with density of states (30 atoms, 64 k-points, 512-point k-mesh for the density of states): 7.1 min on 16 vCPUs (Intel Xeon).", "Together these used 7.5 vCPU-hours."]}}